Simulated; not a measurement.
{"formula": "SrCaMnRuO6", "space_group": "P2_1", "property": "plasma frequency and Fermi velocity", "method": {"name": "r²SCAN+U (U = 1.7 eV on Mn)", "program": "The DFT code and BoltzTraP2 26.3.1", "known_error": "In our tests on 28 metals, its plasma frequencies missed the measured ones by 13% in the median and were mostly too high, most of all in the magnets Fe and FeSn, at 1.7 and 2.6 times the measured."}, "notes": ["BoltzTraP2 interpolated the bands from 249 irreducible k-points. The sums over the Fermi surface are at 300 K, without spin–orbit coupling. The plasma frequency is Drude's, unscreened. All electrons are taken to have one mean free path λ, which isn't calculated. Correlations that make electrons heavier are left out.", "These figures depend on the U, and this method can leave a real Mott insulator metallic.", "These are the figures of the magnetic order that is given, and can change much with that order.", "The remaining notes are on the crystal's structure and ground state.", "r²SCAN+U can choose the wrong magnetic order, or give one to a crystal that really has none."], "caution": "The crystal's structure or ground state is in some doubt; see the notes after the results.", "structure": {"cell": {"a": 5.506, "b": 5.547, "c": 7.593, "beta": 90.4}, "sites": [["Sr", "2a", 0.2451, 0, 0.0001], ["Ca", "2a", 0.2582, 0.0729, 0.4997], ["Mn", "2a", 0.2481, 0.5308, 0.7462], ["Ru", "2a", 0.2483, 0.5302, 0.2548], ["O", "2a", 0.0278, 0.2425, 0.7801], ["O", "2a", 0.0401, 0.2506, 0.2209], ["O", "2a", 0.1685, 0.5085, 0.5043], ["O", "2a", 0.3104, 0.5381, 0.9966], ["O", "2a", 0.461, 0.8085, 0.2966], ["O", "2a", 0.4704, 0.8179, 0.704]], "relaxed_in": "r²SCAN+U (U = 1.7 eV on Mn)", "starting_structure": "a calculated one from the Materials Project"}, "values": {"plasma_frequency_eV": 1.8, "rms_fermi_velocity_1e5_m_per_s": 3.86, "resistivity_times_mean_free_path_1e-16_ohm_m2": 62.7, "lowest_plasma_frequency_eV": 1.41, "highest_plasma_frequency_eV": 1.97, "resistivity_times_mean_free_path_along_best_axis_1e-16_ohm_m2": 51.1, "resistivity_times_mean_free_path_along_worst_axis_1e-16_ohm_m2": 109, "spin_polarisation_of_current_percent": 100}, "ground_state": {"method": "r²SCAN+U", "program": "dft", "energy_above_hull_meV_per_atom": 19, "magnetic_order": "ferrimagnetic"}, "notes_on_the_results": {"notes": ["The plasma frequency is 1.97 eV along b, 1.96 at 2° from the normal to the bc plane and 1.41 at 2° from c, with a root mean square of 1.80.", "The resistivity times λ is 51.1 × 10⁻¹⁶ Ω m² along b, 52.4 along a and 109 along c, with a harmonic mean of 62.7.", "The mean plasma frequency is 1.80 eV for the majority spin and 0.00 eV for the minority spin, which add in squares. In these sums the two spins have 0.10 and 0.00 states per eV and atom. With one relaxation time, the current's spin polarisation is 100%, in favour of the majority spin.", "The remaining notes are on the crystal's structure and ground state.", "The crystal comes out as a metal with its U, which suits insulators: a U favours moments, and an order of charges or orbitals that would open a gap can be missed.", "The ground state leaves out spin–orbit coupling, which is strong on Ru, and can change or remove the moments, and with them the order and any gap."]}, "run_times": {"this_property": ["r²SCAN+U single point with band energies, 3 runs (20 atoms, 392 k-points, spin-polarised): from 90 s (bands at 96 k-points) to 2.0 min (bands at 320 k-points) on 16 vCPUs (AMD EPYC), summing to 5.5 min.", "BoltzTraP2, band interpolation and Boltzmann transport, 2 runs (20 atoms, 4 bands): 2 s (96 irreducible k-points) and 3 s (249 irreducible k-points) on 4 vCPUs (AMD EPYC).", "Together these used 88 vCPU-minutes."]}}